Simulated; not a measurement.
{"formula": "CaSb10O10S6", "space_group": "C2/c", "property": "point defect", "of": {"defect": "O on S's site", "site": ["S", "8f", 0.1723, 0.0722, 0.3119]}, "method": {"name": "HSE06 supercell at one k-point, with the atoms held where r²SCAN left them after a search in PBEsol, and corrected for its size", "program": "VASP 6.6.1, with our DFT code for the band gap and the permittivities, and pydefect 0.10.1 for the correction", "known_error": "This sort of defect wasn't checked systematically, but donors' levels deeper than 0.1 eV were 0.3 eV from measured ones on average, and anion vacancies' 0.5 eV; it binds localised holes less deeply than our study in r²SCAN, by up to 2 eV in the widest gaps."}, "notes": ["An electron that might trap itself beside it wasn't sought. Only the nearest neighbours are listed, so longer bonds may be left out.", "The remaining notes are on the crystal's structure and ground state.", "The gap in r²SCAN is typically 20 to 30% too narrow, by our tests."], "caution": "Some of these results are doubtful; see the notes after them.", "structure": {"cell": {"a": 25.599, "b": 5.721, "c": 17.142, "beta": 117.58}, "sites": [["Ca", "4e", 0, 0.0513, 0.25], ["Sb", "8f", 0.0484, 0.4932, 0.9096], ["Sb", "8f", 0.0601, 0.056, 0.0836], ["Sb", "8f", 0.097, 0.3885, 0.7501], ["Sb", "8f", 0.1638, 0.1131, 0.4503], ["Sb", "8f", 0.2261, 0.4095, 0.1324], ["O", "8f", 0.0242, 0.1698, 0.4815], ["O", "8f", 0.0298, 0.3844, 0.1796], ["O", "8f", 0.0438, 0.1439, 0.6637], ["O", "8f", 0.0615, 0.2808, 0.8251], ["O", "8f", 0.0824, 0.2451, 0.3717], ["S", "8f", 0.1723, 0.0722, 0.3119], ["S", "8f", 0.1751, 0.2533, 0.6417], ["S", "8f", 0.2043, 0.4836, 0.9742]], "relaxed_in": "r²SCAN", "starting_structure": "a measured one from the Crystallography Open Database"}, "values": {"host_band_gap_eV": 2.5, "stable_charges": null, "transition_levels": [{"charges": "+1/0", "above_valence_band_eV": 0.24, "below_conduction_band_eV": 2.27}, {"charges": "0/-2", "above_valence_band_eV": null, "below_conduction_band_eV": null}]}, "ground_state": {"method": "r²SCAN", "program": "our DFT code", "energy_above_hull_meV_per_atom": 0, "magnetic_order": "none"}, "notes_on_the_results": {"notes": ["The perfect crystal gains by a distortion that a defect or a carrier set off in another calculation, so it is probably unstable at 0 K, and these numbers are for the undistorted form.", "Charges from +2 to −2 were calculated, in a supercell of 108 atoms whose images lie 11.4 Å apart. There, at one mean-value k-point, away from Γ, VASP relaxed 20 defect structures with PBEsol, and then, with r²SCAN, the best at each charge that the defect held. A relaxation stops, often at its first step in the second functional, once it is predicted to gain under 4 meV more in the first or 8 meV in the second, and that gain is counted. One that runs out of steps may have up to 50 meV left. The size correction (after Kumagai and Oba) uses a static permittivity taken as 15 to 26 by axis. In our DFT code's perturbation theory with r²SCAN a polar vibration is too near zero in frequency to fix the permittivity, and that vibration is taken as real and very soft. Of three sites it is on the one that is lowest at a charge of 0, by 0.29 and 0.32 eV in PBEsol. Its other charges were started only there, and on another site its levels may differ.", "VASP then ran HSE06 on five of the defect's structures and on the perfect cell, with the atoms held. Those are the states that were stable in r²SCAN or might become so, and the hybrid hasn't tested any other charge. The valence-band top is the perfect cell's highest level, moved by r²SCAN's step from its k-point to the true top, and the gap of 2.5 eV is HSE06's by our DFT code. These values leave out spin–orbit coupling, which narrows the ground state's gap by 0.04 eV.", "The study in r²SCAN has these doubts. At a charge of −2, but for the move of the conduction-band bottom to HSE06's, electrons are bound hardly more deeply than in the perfect crystal, if at all, and may lie on the host. So that charge isn't counted. Whether a charge more negative than 0 is stable isn't known, since that turns on an energy that this method can't give. The hybrid ran only on its structures, so a level beside a charge of −2 isn't settled here either.", "As the Fermi level rises through the gap, the defect's charge seems to go from +1 to 0, then −2. (+1/0) lies 0.24 eV above the valence-band top and 2.27 eV below the conduction-band bottom. (0/−2) isn't settled, and came out 2.00 eV above the valence-band top and 0.50 eV below the conduction-band bottom. It takes more than one electron at once (negative U), and there the charge −1 lies 1.01 eV higher.", "Counting from the valence-band top, the study from r²SCAN's energies, in the same gap, has (+1/0) at 0.29 eV; (0/−2) at 1.98 eV. That study's energy at a charge of +1 isn't plain r²SCAN's, whose self-interaction tends to spread a carrier. The trapped hole's energy is taken from its orbital, as calculated in the same structure without that carrier. Not all of that study's levels are settled.", "At a charge of 0, it has 2 Sb at 2.02 Å, where S had 2 Sb at 2.50 Å, and lies 0.5 Å off the site, and one S atom has moved 1.0 Å towards the defect's site. At a charge of +1, with one unpaired electron and 81% of the atoms' spin on three S and one Sb, it has 2 Sb at 1.99 to 2.02 Å, where S had 2 Sb at 2.50 Å, and lies 0.5 Å off the site, and one S atom has moved 1.0 Å towards the defect's site. At a charge of −2, it has 2 Sb at 2.02 to 2.16 Å, where S had 2 Sb at 2.50 Å (of which 1 Sb is now 3.34 Å away), and lies 1.4 Å off the site, and one S atom has moved 1.9 Å towards the defect's site.", "HSE06 often makes so wide a gap too narrow, by a few tenths of an eV or, in the widest, by over 2 eV, so levels may lie further from one edge or both than is given, and one just inside the true gap may be missed."]}, "run_times": {"this_property": ["Our DFT code, HSE06 single point with band energies (54 atoms, 5 k-points, bands at 4 k-points): 12 min on 32 vCPUs (AMD EPYC).", "Our DFT code, r²SCAN single point with band energies (54 atoms, 24 k-points, bands at 4 k-points): 27 s on 16 vCPUs (AMD EPYC).", "Our DFT code, r²SCAN DFPT Γ-point phonons, permittivity and Born charges with their ground state (54 atoms, 24 k-points, further k-points of its own for the field's response): 15 min on 16 vCPUs (AMD EPYC).", "Our DFT code, r²SCAN DFPT Γ-point phonons with their ground state (54 atoms, 60 k-points): 40 min on 16 vCPUs (AMD EPYC).", "pydefect, finite-size charge corrections, 27 runs: 2 to 13 s each on 4 vCPUs, summing to 98 s.", "Its runs, timed or not, include those on the perfect crystal, and the semilocal search for the defect's structures."]}}